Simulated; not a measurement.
{"material": "amorphous SiO₂/largely crystalline HfO₂ with an oxide layer of 75% Al and 25% Y", "family": "dipole layers between amorphous silica and largely crystalline hafnia", "design": {"dopant": "Al", "codopant": "Y", "share": 25}, "added_cations_1e14_per_cm2": {"Al": 5.44, "Y": 1.81}, "method": "Learned potentials made this structure. NEP89 quenched the two films, and PET-MAD relaxed them, and then, with every mass set to 25 u, melted the middle of the stack at 5000 K, held it at 3200 K for 4.5 ps, cooled it to 1400 K in 9 ps and then to 100 K, and relaxed it. r²SCAN at 500 eV (PAW, Γ point, dipole correction) then relaxed it for up to 12 steps, towards 0.12 eV/Å. Atoms tagged 0 stayed where the potentials put them, and those tagged 2 moved as one body. The undoped stacks' and crystalline oxides' values were calculated beforehand in the DFT code, with the same PAW files. A threshold shift is the vacuum step of a blank, which is the same stack with a layer of HfO₂, less this stack's.", "check_against_measurements": "This method missed its check: for six elements, differences between mean shifts were 0.32 V off, where 0.25 was allowed and predicting no change gives 0.44. That supports a large change's direction, and not its size. The other quantities are unchecked. Measured with Al alone, in other stacks: +40 mV for each 10¹⁴/cm² (Suarez-Segovia et al., IEEE Electron Device Letters), and +0.12 V for 0.56 nm of its oxide (Zheng et al., IEEE Transactions on Electron Devices, 2022). Measured with Y alone, in other stacks: −0.14 V for 0.1 nm of its oxide, and −0.22 V for 0.7 nm (Zheng et al., IEEE Transactions on Electron Devices, 2022).", "limits": "There is no silicon channel, gate metal or fixed charge, and the layer was put at the interface by hand. The potentials have no explicit long-range electrostatics. PET-MAD's energies favour large dipoles more than r²SCAN's do, so it probably exaggerates differences between layers. The slab's free faces can set its gap. The melt's height is fixed by an assumed volume for each oxide, which the added thickness mostly repeats.", "note": "This is one small glass. Its step scatters from glass to glass by 0.6 to 1.2 V, depending on the layer, so only the mean of many is a prediction. A state's shares are as the DFT code divides it among the atoms, and another division would give other shares.", "zero_of_the_shifts": "The blank only adds HfO₂ to HfO₂, which should shift nothing, yet its vacuum step lies 0.26 ± 0.05 V from that of the stack with no layer, for an unknown cause. So the zero of these shifts is unsure by about that much, and those from the blank were mostly more negative than the measured ones. This layer's mean shift is negative from the blank and positive from the stack with no layer, so the calculation doesn't show which way it moves a threshold.", "threshold_shift_of_all_cells_V": {"mean": -0.074, "standard_error": 0.081, "cells": 128, "mean_from_the_stack_with_no_layer": 0.19}, "r2SCAN": {"vacuum_step_hafnia_less_silica_eV": -0.661, "slab_gap_eV": 4.292, "highest_filled_state_shares": {"O": 0.95, "Si": 0.0, "Hf": 0.05, "Al": 0.0, "Y": 0.0}, "lowest_empty_state_shares": {"O": 0.53, "Si": 0.17, "Hf": 0.28, "Al": 0.01, "Y": 0.01}, "threshold_shift_V": -0.305, "largest_force_left_eV_per_angstrom": 0.052, "dopants": {"Al": {"effective_coordination_number": 4.05, "oxygen_bond_angstrom": 1.782, "share_of_its_oxygens_on_Si": 0.3, "share_of_its_oxygens_on_Hf": 0.55}, "Y": {"effective_coordination_number": 5.17, "oxygen_bond_angstrom": 2.29, "share_of_its_oxygens_on_Si": 0.5, "share_of_its_oxygens_on_Hf": 0.42}}, "Si_O_Si_bridges": 44, "oxygens_on_one_Si": 8, "O_O_bonds": 0}, "HSE06_on_that_structure": {"vacuum_step_hafnia_less_silica_eV": -0.726, "slab_gap_eV": 5.286}, "structure_from_the_learned_potentials": {"cell_angstrom": [10.5, 10.5, 29.0], "elements": "O Si Si Si O O O Si O O O O O O O Si O O Si Si O O Si O O Si O O Si O Si O Si O Si O O O Si O O O O O Si Si O O O Si O O O O Si O O Si O O O O O Si O Si O Si Si Si O O O O Hf O O O Hf Hf O Hf O Hf Hf O O Hf O O O O Hf O O O O Hf Hf O O O Hf O O Hf O O O O Hf O Hf Hf O O Hf Hf Hf O O O O O O O O O Hf O O Hf Hf Hf Hf O O O O Hf O O O O O O O O Al Al O O O Y O O Al O Al Y O Al O Al", "tags": "00010101100101010011101101110001011110000001000010010101011110101100010112121211111222221212111212222222112122211212121121221211112122121122211111111111111111111111", "positions_angstrom": [[7.743, 0.365, 5.721], [9.655, 6.299, 8.34], [7.18, 1.645, 6.596], [8.855, 7.025, 11.286], [1.966, 5.513, 5.923], [2.948, 3.986, 9.917], [10.245, 7.582, 7.555], [2.797, 9.444, 10.409], [1.936, 0.177, 11.003], [6.762, 8.245, 5.526], [7.498, 1.3, 8.174], [9.795, 0.244, 10.639], [8.402, 5.485, 7.689], [5.673, 7.308, 16.02], [0.429, 5.288, 8.261], [1.4, 0.523, 14.725], [3.124, 0.401, 6.947], [3.268, 7.054, 7.685], [4.572, 0.249, 14.259], [3.543, 5.186, 10.822], [7.474, 6.162, 11.551], [9.973, 4.476, 5.969], [6.068, 5.928, 12.302], [5.271, 7.324, 12.318], [5.882, 6.712, 7.514], [0.957, 5.707, 12.634], [8.674, 8.564, 11.737], [7.276, 10.171, 10.28], [1.796, 0.036, 7.817], [5.55, 1.588, 6.397], [4.544, 6.226, 8.272], [2.768, 8.328, 11.658], [3.195, 3.532, 8.364], [9.142, 6.878, 9.72], [1.275, 2.771, 12.623], [2.843, 2.967, 12.854], [0.502, 4.156, 12.93], [1.057, 1.199, 8.712], [6.973, 10.341, 8.723], [4.412, 6.795, 5.387], [4.245, 4.676, 7.89], [9.366, 8.758, 5.535], [4.045, 2.17, 8.472], [9.356, 5.143, 15.215], [7.913, 9.271, 6.116], [8.308, 4.665, 6.292], [7.144, 5.593, 5.488], [2.264, 9.379, 8.863], [2.292, 5.701, 11.678], [2.872, 6.86, 6.108], [5.365, 10.351, 8.365], [4.348, 6.294, 9.887], [7.734, 9.245, 7.764], [4.448, 9.482, 10.558], [6.051, 6.814, 5.902], [0.742, 2.389, 11.135], [7.751, 3.126, 6.266], [8.461, 10.158, 11.414], [2.966, 0.503, 14.304], [4.794, 9.633, 13.137], [1.283, 6.39, 14.02], [1.903, 3.441, 7.352], [10.145, 6.392, 11.985], [0.908, 4.65, 6.829], [4.855, 4.824, 11.83], [4.382, 8.622, 11.97], [0.64, 10.018, 6.846], [0.274, 8.526, 6.355], [4.538, 0.976, 7.514], [0.7, 1.0, 10.326], [1.712, 7.989, 5.717], [8.03, 0.459, 12.733], [6.112, 7.671, 19.913], [2.189, 5.84, 21.792], [10.012, 2.474, 19.466], [10.162, 2.345, 21.585], [0.672, 1.667, 13.745], [2.19, 9.341, 21.795], [4.765, 2.286, 19.401], [4.636, 5.843, 19.564], [6.26, 2.312, 17.984], [10.143, 5.747, 19.492], [0.533, 9.679, 14.902], [3.655, 9.34, 23.192], [6.32, 0.597, 22.09], [7.435, 2.348, 21.793], [4.907, 5.846, 21.608], [6.32, 7.594, 22.09], [1.002, 2.642, 18.125], [4.95, 0.594, 23.565], [3.663, 6.073, 17.614], [7.766, 4.097, 23.609], [10.038, 9.377, 19.412], [6.121, 5.872, 18.174], [7.903, 0.694, 15.758], [7.432, 9.346, 21.795], [6.329, 9.358, 17.877], [3.655, 2.339, 23.192], [8.912, 2.345, 23.173], [10.204, 7.595, 23.54], [7.764, 0.598, 23.608], [10.16, 5.844, 21.585], [3.654, 5.84, 23.19], [4.907, 9.345, 21.609], [0.822, 7.653, 19.815], [2.035, 0.905, 18.128], [2.507, 7.589, 23.608], [0.811, 0.638, 19.87], [2.507, 4.09, 23.608], [4.95, 7.591, 23.565], [1.075, 0.59, 22.073], [3.716, 8.928, 17.65], [2.177, 7.497, 18.198], [1.075, 4.09, 22.07], [3.521, 7.569, 19.787], [2.507, 0.589, 23.613], [7.383, 4.134, 18.24], [8.912, 5.844, 23.172], [2.62, 4.157, 17.442], [0.693, 4.075, 20.103], [10.206, 4.092, 23.541], [8.687, 5.876, 17.991], [10.203, 0.594, 23.541], [4.95, 4.093, 23.566], [9.042, 8.899, 17.428], [4.908, 2.347, 21.609], [6.022, 0.552, 19.932], [8.866, 0.562, 19.129], [4.793, 9.359, 19.502], [1.302, 5.631, 18.316], [2.19, 2.338, 21.794], [7.543, 7.54, 18.318], [1.074, 7.591, 22.07], [8.911, 9.344, 23.173], [7.473, 0.734, 17.659], [7.434, 5.845, 21.793], [0.746, 7.305, 16.473], [6.077, 4.039, 19.93], [7.765, 7.594, 23.607], [6.32, 4.096, 22.091], [10.16, 9.344, 21.585], [3.531, 0.511, 19.489], [1.042, 9.473, 17.862], [8.776, 4.077, 19.722], [8.806, 2.656, 17.571], [6.418, 5.165, 13.694], [3.609, 4.107, 19.367], [8.801, 7.76, 19.783], [0.053, 8.904, 16.411], [5.124, 8.825, 16.582], [5.556, 1.567, 13.958], [6.739, 4.578, 16.228], [4.083, 4.432, 15.839], [4.547, 3.599, 13.911], [3.508, 2.257, 17.665], [8.151, 2.939, 14.344], [7.75, 4.594, 14.802], [1.258, 1.225, 16.171], [7.461, 1.328, 14.156], [10.087, 2.879, 15.736], [5.103, 10.246, 15.657], [5.255, 5.677, 16.505], [1.22, 4.328, 15.969], [0.468, 5.866, 15.459]]}, "structure_after_r2SCAN": {"cell_angstrom": [10.5, 10.5, 29.0], "elements": "O Si Si Si O O O Si O O O O O O O Si O O Si Si O O Si O O Si O O Si O Si O Si O Si O O O Si O O O O O Si Si O O O Si O O O O Si O O Si O O O O O Si O Si O Si Si Si O O O O Hf O O O Hf Hf O Hf O Hf Hf O O Hf O O O O Hf O O O O Hf Hf O O O Hf O O Hf O O O O Hf O Hf Hf O O Hf Hf Hf O O O O O O O O O Hf O O Hf Hf Hf Hf O O O O Hf O O O O O O O O Al Al O O O Y O O Al O Al Y O Al O Al", "tags": "00010101100101010011101101110001011110000001000010010101011110101100010112121211111222221212111212222222112122211212121121221211112122121122211111111111111111111111", "positions_angstrom": [[7.743, 0.365, 5.721], [9.655, 6.299, 8.34], [7.18, 1.645, 6.596], [8.838, 7.042, 11.27], [1.966, 5.513, 5.923], [2.942, 3.989, 9.91], [10.245, 7.582, 7.555], [2.802, 9.465, 10.405], [1.976, 0.226, 10.985], [6.762, 8.245, 5.526], [7.498, 1.3, 8.174], [9.826, 0.249, 10.654], [8.402, 5.485, 7.689], [5.646, 7.405, 15.918], [0.429, 5.288, 8.261], [1.411, 0.578, 14.655], [3.124, 0.401, 6.947], [3.268, 7.054, 7.685], [4.57, 0.294, 14.186], [3.52, 5.2, 10.812], [7.44, 6.202, 11.494], [9.973, 4.476, 5.969], [6.05, 5.943, 12.266], [5.237, 7.326, 12.297], [5.882, 6.712, 7.514], [0.941, 5.739, 12.619], [8.684, 8.578, 11.735], [7.3, 10.18, 10.272], [1.796, 0.036, 7.817], [5.55, 1.588, 6.397], [4.544, 6.226, 8.272], [2.755, 8.364, 11.662], [3.195, 3.532, 8.364], [9.142, 6.899, 9.707], [1.285, 2.818, 12.592], [2.852, 3.032, 12.822], [0.505, 4.19, 12.928], [1.057, 1.199, 8.712], [6.973, 10.341, 8.723], [4.412, 6.795, 5.387], [4.245, 4.676, 7.89], [9.366, 8.758, 5.535], [4.045, 2.17, 8.472], [9.346, 5.22, 15.146], [7.913, 9.271, 6.116], [8.308, 4.665, 6.292], [7.144, 5.593, 5.488], [2.264, 9.379, 8.863], [2.257, 5.735, 11.634], [2.872, 6.86, 6.108], [5.365, 10.351, 8.365], [4.332, 6.306, 9.879], [7.734, 9.245, 7.764], [4.452, 9.476, 10.537], [6.051, 6.814, 5.902], [0.753, 2.432, 11.102], [7.751, 3.126, 6.266], [8.48, 10.173, 11.413], [2.959, 0.525, 14.167], [4.835, 9.643, 13.107], [1.28, 6.457, 13.982], [1.903, 3.441, 7.352], [10.106, 6.384, 11.978], [0.908, 4.65, 6.829], [4.836, 4.842, 11.807], [4.374, 8.636, 11.957], [0.64, 10.018, 6.846], [0.274, 8.526, 6.355], [4.538, 0.976, 7.514], [0.714, 1.025, 10.329], [1.712, 7.989, 5.717], [8.039, 0.486, 12.718], [6.105, 7.777, 19.848], [2.178, 5.955, 21.726], [9.991, 2.574, 19.408], [10.151, 2.46, 21.52], [0.672, 1.713, 13.688], [2.179, 9.456, 21.729], [4.748, 2.399, 19.344], [4.637, 5.962, 19.502], [6.226, 2.426, 17.918], [10.136, 5.847, 19.433], [0.523, 9.754, 14.853], [3.645, 9.454, 23.127], [6.309, 0.711, 22.025], [7.424, 2.462, 21.727], [4.897, 5.96, 21.542], [6.309, 7.709, 22.025], [0.946, 2.725, 18.029], [4.94, 0.708, 23.499], [3.66, 6.18, 17.556], [7.755, 4.211, 23.543], [10.034, 9.479, 19.361], [6.117, 5.985, 18.1], [7.855, 0.729, 15.728], [7.422, 9.461, 21.73], [6.325, 9.451, 17.811], [3.645, 2.454, 23.127], [8.902, 2.459, 23.107], [10.194, 7.71, 23.474], [7.753, 0.712, 23.542], [10.15, 5.959, 21.52], [3.644, 5.954, 23.124], [4.896, 9.46, 21.544], [0.819, 7.778, 19.752], [2.02, 1.007, 18.076], [2.497, 7.704, 23.543], [0.803, 0.743, 19.808], [2.497, 4.204, 23.542], [4.94, 7.706, 23.5], [1.065, 0.705, 22.008], [3.723, 9.012, 17.597], [2.176, 7.612, 18.153], [1.065, 4.204, 22.005], [3.508, 7.676, 19.739], [2.496, 0.704, 23.548], [7.37, 4.237, 18.18], [8.902, 5.958, 23.107], [2.607, 4.275, 17.406], [0.689, 4.171, 20.025], [10.195, 4.206, 23.476], [8.688, 5.985, 17.932], [10.192, 0.709, 23.475], [4.94, 4.208, 23.501], [9.045, 8.988, 17.389], [4.898, 2.461, 21.544], [6.024, 0.661, 19.849], [8.852, 0.657, 19.086], [4.789, 9.466, 19.441], [1.31, 5.751, 18.274], [2.179, 2.453, 21.729], [7.554, 7.648, 18.27], [1.064, 7.706, 22.005], [8.9, 9.459, 23.107], [7.448, 0.852, 17.634], [7.424, 5.96, 21.728], [0.72, 7.396, 16.427], [6.072, 4.155, 19.862], [7.755, 7.709, 23.542], [6.309, 4.21, 22.026], [10.15, 9.459, 21.52], [3.524, 0.61, 19.424], [1.04, 9.58, 17.793], [8.765, 4.185, 19.654], [8.774, 2.734, 17.516], [6.417, 5.191, 13.65], [3.605, 4.225, 19.32], [8.794, 7.864, 19.742], [0.036, 8.993, 16.362], [5.127, 8.914, 16.522], [5.562, 1.602, 13.881], [6.729, 4.665, 16.169], [4.078, 4.524, 15.797], [4.556, 3.635, 13.91], [3.48, 2.377, 17.63], [8.154, 2.979, 14.321], [7.751, 4.638, 14.756], [1.331, 1.306, 16.091], [7.461, 1.37, 14.128], [10.114, 2.956, 15.709], [5.042, 10.347, 15.621], [5.246, 5.788, 16.445], [1.202, 4.434, 15.939], [0.441, 5.959, 15.423]]}, "run_times": ["melt and quench of 2 cells with the learned potential PET-MAD, 64 runs (164 atoms): 2,008 to 5,995 s each on 4 vCPUs (AMD EPYC, Intel Xeon).", "r²SCAN relaxation, 128 runs (164 atoms): 88 to 833 s each on 16 vCPUs (AMD EPYC, Intel Xeon).", "HSE06 single point, 4 runs (164 atoms): 411 to 614 s each on 16 vCPUs (AMD EPYC)."]}